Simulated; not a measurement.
{"formula": "BaMg4Mn6O15", "space_group": "Im-3m", "property": "band gap", "method": {"name": "HSE06, without phonons or spin–orbit coupling", "program": "dft", "known_error": "In our tests HSE06 and r²SCAN disagreed on which magnets are half-metals, as on Co₂MnSi and Co₂FeSi, and we have no test of one spin's gap against measurement."}, "notes": ["HSE06 exaggerates a metal's splitting of the spins, and can make a half-metal of one that really has no such gap, or no moments.", "The calculation keeps the crystal's symmetry, so it could miss a gap that needs orbitals or charges to order, or atoms to pair.", "The remaining notes are on the crystal's structure and ground state.", "r²SCAN+U can choose the wrong magnetic order, or give one to a crystal that really has none."], "caution": "The crystal's structure or ground state is in some doubt; see the notes after the results.", "values": {"band_gap_eV": 0.0, "gap_of_one_spin_eV": 4.88, "sizes_of_the_largest_moments_within_atomic_spheres_μB": {"Mn": 3.21}}, "structure": {"cell": {"a": 8.273}, "sites": [["Ba", "2a", 0, 0, 0], ["Mg", "8c", 0.25, 0.25, 0.25], ["Mn", "12d", 0.25, 0, 0.5], ["O", "6b", 0, 0.5, 0.5], ["O", "24h", 0, 0.266, 0.266]], "relaxed_in": "r²SCAN+U (U = 1.7 eV on Mn)", "starting_structure": "a guess, made by putting other elements into another crystal's structure, and relaxing or resizing it with learned potentials"}, "ground_state": {"method": "r²SCAN+U", "program": "dft", "energy_above_hull_meV_per_atom": 2, "band_gap_eV": 0.0, "magnetic_order": "ferromagnetic"}, "notes_on_the_results": {"notes": ["It is a half-metal in HSE06: the minority spin has a gap of 4.88 eV, with the Fermi level about 3.2 eV above the gap's lower edge.", "In r²SCAN+U it is a half-metal too.", "The remaining notes are on the crystal's structure and ground state.", "The crystal's relaxation began in space group R32 with 26 atoms in the primitive cell, and ended within 0.03 Å of the higher symmetry of space group Im-3m.", "The crystal comes out as a metal with its U, which suits insulators: a U favours moments, and an order of charges or orbitals that would open a gap can be missed."]}, "run_times": {"this_property": ["HSE06 single point with band energies (26 atoms, 4×4×4 k-mesh, bands at 6 k-points, spin-polarised): 9.5 min on 16 vCPUs (AMD EPYC).", "HSE06 single point with band energies (26 atoms, 4×4×4 k-mesh, bands at 6 k-points, spin-polarised): 5.5 min on 32 vCPUs (AMD EPYC).", "PBEsol+U single point, 2 runs (26 atoms, 2×2×2 k-mesh, spin-polarised): 8 to 9 s each on 4 vCPUs (AMD EPYC).", "PBEsol+U search for the lowest filling of the orbitals (26 atoms, 2×2×2 k-mesh, spin-polarised, light settings): 11 s on 4 vCPUs (AMD EPYC).", "Together these used 5.5 vCPU-hours."]}}